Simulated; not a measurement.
{"formula": "Sr2GaGe", "space_group": "Amm2", "property": "plasma frequency and Fermi velocity", "method": {"name": "r²SCAN", "program": "The DFT code and BoltzTraP2 26.3.1", "known_error": "In our tests on 28 metals, its plasma frequencies missed the measured ones by 13% in the median and were mostly too high, most of all in the magnets Fe and FeSn, at 1.7 and 2.6 times the measured."}, "notes": ["BoltzTraP2 interpolated the bands from 707 irreducible k-points. The sums over the Fermi surface are at 300 K, without spin–orbit coupling. The plasma frequency is Drude's, unscreened. All electrons are taken to have one mean free path λ, which isn't calculated. Correlations that make electrons heavier are left out."], "structure": {"cell": {"a": 4.288, "b": 4.718, "c": 11.808}, "sites": [["Sr", "2a", 0, 0, 0], ["Sr", "2b", 0.5, 0, 0.2788], ["Ga", "2a", 0, 0, 0.7025], ["Ge", "2b", 0.5, 0, 0.5718]], "relaxed_in": "r²SCAN", "starting_structure": "a calculated one from the Open Quantum Materials Database"}, "values": {"plasma_frequency_eV": 2.19, "rms_fermi_velocity_1e5_m_per_s": 4.02, "resistivity_times_mean_free_path_1e-16_ohm_m2": 42.5, "lowest_plasma_frequency_eV": 0.88, "highest_plasma_frequency_eV": 3.33, "resistivity_times_mean_free_path_along_best_axis_1e-16_ohm_m2": 18.8, "resistivity_times_mean_free_path_along_worst_axis_1e-16_ohm_m2": 231}, "ground_state": {"method": "r²SCAN", "program": "dft", "energy_above_hull_meV_per_atom": 15, "magnetic_order": "none"}, "notes_on_the_results": {"notes": ["The plasma frequency is 3.33 eV along b, 1.58 along a and 0.88 along c, with a root mean square of 2.19. On their own k-mesh, these sums have 0.34 states per eV and atom at the Fermi level.", "The resistivity times λ is 18.8 × 10⁻¹⁶ Ω m² along b, 75.8 along a and 231 along c, with a harmonic mean of 42.5."]}, "run_times": {"this_property": ["r²SCAN single point with band energies, 4 runs (4 atoms, 420 k-points): from 17 s (bands at 115 k-points) to 30 s (bands at 320 k-points) on 4 vCPUs (AMD EPYC), summing to 94 s.", "r²SCAN single point with band energies (4 atoms, 420 k-points, bands at 707 k-points): 10 s on 16 vCPUs (AMD EPYC).", "BoltzTraP2, band interpolation and Boltzmann transport, 3 runs (4 atoms, 3 bands): from 3 s (115 irreducible k-points) to 4 s (707 irreducible k-points) on 4 vCPUs (AMD EPYC), summing to 10 s.", "Together these used 9.6 vCPU-minutes."]}}